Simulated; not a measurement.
{"formula": "Ba4GaO", "space_group": "P2_1/m", "property": "electric field gradients and quadrupole couplings", "method": {"name": "r²SCAN", "program": "dft", "known_error": "In our tests on 74 crystals, none a known magnet or with a U, 83 quadrupole couplings lay typically 10% from the measured ones, but small ones can be far off, and in four salts with nearly degenerate d orbitals Fe's Mössbauer splittings were mostly 1.6 to 3 times too large."}, "notes": ["The gradients are for atoms at rest. Vzz is the tensor's principal value of largest size. A coupling is the size of eQVzz/h, for the isotope's tabulated quadrupole moment Q (Stone, IAEA, INDC(NDS)-0833, 2021). A site's number counts its element's sites in the structure's order.", "The gradients are those of the magnetic state, whose order, uneven filling of the orbitals or slight distortion can give a site a gradient or an asymmetry that the structure's symmetry forbids. Where it makes a site's atoms differ, the largest is given. An NQR line leaves out the hyperfine field of that order, which would split it.", "The remaining notes are on the crystal's structure and ground state.", "r²SCAN can give a metal moments that are too large, or that the real one lacks, and can choose the wrong order."], "caution": "Some of these results are doubtful; see the notes after them.", "values": {"sites": {"Ba1": {"Vzz_1e21_V_per_m2": -16.6, "asymmetry": 0.65, "isotope": "137Ba", "quadrupole_coupling_size_MHz": 95.0, "highest_NQR_line_MHz": 50.7}, "Ba2": {"Vzz_1e21_V_per_m2": -9.74, "asymmetry": 0.83, "isotope": "137Ba", "quadrupole_coupling_size_MHz": 55.6, "highest_NQR_line_MHz": 30.8}, "Ba3": {"Vzz_1e21_V_per_m2": -19.8, "asymmetry": 0.07, "isotope": "137Ba", "quadrupole_coupling_size_MHz": 113, "highest_NQR_line_MHz": 56.4}, "Ga": {"Vzz_1e21_V_per_m2": -4.73, "asymmetry": 0.42, "Vzz_axis": "along a", "isotope": "69Ga", "quadrupole_coupling_size_MHz": 19.5, "highest_NQR_line_MHz": 10.1}, "O": {"Vzz_1e21_V_per_m2": 1.69, "asymmetry": 0.9, "isotope": "17O", "quadrupole_coupling_size_MHz": 1.05, "highest_NQR_line_MHz": 0.282}}}, "structure": {"cell": {"a": 5.832, "b": 10.842, "c": 7.731, "beta": 91.03}, "sites": [["Ba", "2e", 0.242, 0.25, 0.2911], ["Ba", "2e", 0.7561, 0.25, 0.6127], ["Ba", "4f", 0.2535, 0.0644, 0.814], ["Ga", "2e", 0.7414, 0.25, 0.0334], ["O", "2e", 0.2069, 0.25, 0.6144]], "relaxed_in": "r²SCAN", "starting_structure": "a calculated one from the Alexandria database"}, "ground_state": {"method": "r²SCAN", "program": "dft", "energy_above_hull_meV_per_atom": 38, "magnetic_order": "ferromagnetic", "kind_of_order_is_decided_in_this_method": false}, "notes_on_the_results": {"notes": ["By Löwdin's projections, Ga's p orbital along the axis of Vzz holds 0.88 electrons, and the two across it 0.78 each on average. These counts move charge from anions to cations, so they compare only between sites with like neighbours, and to about 0.03 electron. In our tests an imbalance of under 0.2 electron followed the gradient poorly.", "At Ba1, Ba2, Ba3 and O, a coarser mesh of k-points may change the gradient by up to a quarter, or by 0.04 × 10²¹ V/m² where it is small.", "Where the asymmetry is near 1, Vzz's sign and axis say little.", "The remaining notes are on the crystal's structure and ground state.", "The crystal's relaxation moved far from the starting structure.", "The magnetic order is undecided, since no order with opposed spins was tried."]}, "run_times": {"this_property": ["r²SCAN single point with electric field gradients, 2 runs (12 atoms, spin-polarised): 2.8 min (384 k-points) and 27 min (216 k-points) on 16 vCPUs.", "r²SCAN single point (12 atoms, 216 k-points, spin-polarised): 13 min on 16 vCPUs (AMD EPYC).", "Together these used 12 vCPU-hours."]}}